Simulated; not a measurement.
{"series": "Wet etching of SiH₂(GeH₃)–GeH₃, with 3 further water molecules", "what_changes": "the etchant", "about": "These values are gathered from the members' own records, and the series may have further members that aren't given here. A pair of members is compared in the methods that have both. The methods disagree on it if two put it in opposite orders, each by more than any stated margin, and it's otherwise too close to tell if one is within that margin. Signs are counted likewise. A percentage is null where the mean size is within the margin. Agreement between methods doesn't show that they're right.", "quantities": [{"quantity": "the free-energy barrier at 25 °C, in kJ/mol, as the largest rise from the separate reactants, their complex or an intermediate", "methods_and_checks": ["Each cluster is a free molecule, whose name gives the bond that breaks after a dash, or as atoms 1 and 2 of its SMILES, and one step's rate isn't a film's etch rate. The functionals' values are def2-TZVPD single points by PySCF 2.15.1, in SMD water unless another continuum is named, on B3LYP-D4's structures, which a learned potential proposed, and with B3LYP-D4's vibrations. Any CCSD(T) is Psi4 1.11's DLPNO, with MP2's correction to the basis limit and ωB97M-V's solvation. The separate reactants are the cluster alone, and the etchant with its waters, each at 1 mol/L but for water, which is pure. Every method's barrier is along the path whose top is the lowest found by ωB97M-V, though it may start from a minimum beside that path, and every method's highest free energy is on that same path, which needn't be the lowest by the other methods. These calculations missed their check against measurements. ωB97M-V's barriers are 13 kJ/mol (17%) off on average for molecules in water, and order 49 of 53 clearly different pairs rightly, but its differences are about as far off as the measured ones are large. Against films' etch rates it's 27 kJ/mol (30%) off for Si, Ge and their compounds, and 44 (54%) too low for metals' oxides. It orders only 24 of 35 clear pairs of films rightly, and wrongly makes nitride faster than silica in dilute HF, and Ge slower than Si in H₂O₂.", {"for": ["OH⁻", "H₃O⁺ (hydrolysis)", "water, helped by HF", "water, helped by F⁻", "water, helped by H₃PO₄", "water, helped by NH₃", "water, helped by ethylenediamine", "OH⁻ with N(CH₃)₄⁺"], "about": "Water's own path also runs in such a bath, so a barrier above water's doesn't mean that this etchant slows the step."}, {"for": ["H₃O⁺ (hydrolysis)"], "about": "H₃O⁺ has to stay beside the bond, and one of its own few waters attacks, so its barrier is probably higher than in a bath. "}, {"for": ["two HF", "HF with H₃O⁺", "F⁻ with NH₄⁺", "HF₂⁻ with NH₄⁺", "HF with HCl", "HF with acetic acid", "HCl", "OH⁻ with N(CH₃)₄⁺", "H₂O₂ with H₃O⁺, as an oxidant", "H₂O₂ with HF, as an oxidant", "H₂O₂ with F⁻, as an oxidant", "H₂O₂ with NH₃, as an oxidant", "H₂O₂ with HCl, as an oxidant", "peracetic acid with HF, as an oxidant", "H₂SO₅, as an oxidant"], "about": "The etchant's parts start together, and the cost of bringing them together from a dilute bath is left out."}, {"for": ["H₂O₂, as an oxidant", "HO₂⁻, as an oxidant", "peracetic acid, as an oxidant", "H₂O₂ with H₃O⁺, as an oxidant", "H₂O₂ with HF, as an oxidant", "H₂O₂ with F⁻, as an oxidant", "H₂O₂ with NH₃, as an oxidant", "H₂O₂ with HCl, as an oxidant", "peracetic acid with HF, as an oxidant", "H₂SO₅, as an oxidant"], "about": "In our oxidations by peroxides, ωB97M-V is on average 14 kJ/mol (about 12% of the barrier) above CCSD(T) at 100 highest saddles whose O–O is over 1.7 Å, by up to 49, but on average level with it at 292 shorter ones. So a barrier with a long O–O is probably too high, and its choice between two mechanisms with unlike O–O lengths is unreliable."}, {"for": ["H₂O₂, as an oxidant", "HO₂⁻, as an oxidant", "peracetic acid, as an oxidant", "H₂O₂ with H₃O⁺, as an oxidant", "H₂O₂ with HF, as an oxidant", "H₂O₂ with F⁻, as an oxidant", "H₂O₂ with NH₃, as an oxidant", "H₂O₂ with HCl, as an oxidant", "peracetic acid with HF, as an oxidant", "H₂SO₅, as an oxidant", "HOCl, as an oxidant", "ClO⁻, as an oxidant", "Cl₂, as an oxidant", "Br₂, as an oxidant"], "about": "The products' complex is the lowest oxidised form that was found, which may lie further steps beyond the last saddle."}, {"for": ["HOCl, as an oxidant", "ClO⁻, as an oxidant"], "about": "The search sought only the transfer of the oxidant's O, and not of its Cl, which may be much faster."}], "members": [{"member": "water", "note": "Associative.", "ωB97M-V": 115.2, "PBE0-D3(BJ)": 113.0, "r²SCAN-D4": 108.4, "LC-ωPBE-D3(BJ)": 126.6, "CCSD(T)": 131.0, "ωB97M-V in C-PCM": 130.0}, {"member": "OH⁻", "note": "Associative.", "ωB97M-V": 51.8, "PBE0-D3(BJ)": 55.9, "r²SCAN-D4": 51.5, "LC-ωPBE-D3(BJ)": 58.8, "CCSD(T)": 58.9, "ωB97M-V in C-PCM": 44.1}, {"member": "H₃O⁺ (hydrolysis)", "note": "Direct.", "PBE0-D3(BJ)": 163.1, "r²SCAN-D4": 157.6, "LC-ωPBE-D3(BJ)": 177.4, "ωB97M-V in C-PCM": 187.7}, {"member": "HF", "note": "Associative.", "ωB97M-V": 91.3, "PBE0-D3(BJ)": 94.5, "r²SCAN-D4": 90.7, "LC-ωPBE-D3(BJ)": 104.0, "CCSD(T)": 104.1, "ωB97M-V in C-PCM": 108.5}, {"member": "F⁻", "note": "Associative.", "ωB97M-V": 77.5, "PBE0-D3(BJ)": 87.0, "r²SCAN-D4": 78.8, "LC-ωPBE-D3(BJ)": 101.3, "CCSD(T)": 89.4, "ωB97M-V in C-PCM": 69.3}, {"member": "HF₂⁻", "note": "Associative. Its record lists a doubt.", "ωB97M-V": 85.2, "PBE0-D3(BJ)": 94.1, "r²SCAN-D4": 85.0, "LC-ωPBE-D3(BJ)": 111.0, "CCSD(T)": 102.3, "ωB97M-V in C-PCM": 84.2}, {"member": "two HF", "note": "Direct. Its zero leaves out the coming together of HF and HF from a dilute bath, whose free energy is +4 kJ/mol by ωB97M-V at 1 mol/L, from three waters round each.", "ωB97M-V": 106.5, "PBE0-D3(BJ)": 115.2, "r²SCAN-D4": 106.8, "LC-ωPBE-D3(BJ)": 123.8, "ωB97M-V in C-PCM": 121.9}, {"member": "H₂F₃⁻", "note": "Associative.", "ωB97M-V": 89.0, "PBE0-D3(BJ)": 97.9, "r²SCAN-D4": 87.9, "LC-ωPBE-D3(BJ)": 112.2, "ωB97M-V in C-PCM": 93.2}, {"member": "HF with H₃O⁺", "note": "Associative. Its zero leaves out the coming together of HF and H₃O⁺ from a dilute bath, whose free energy is +21 kJ/mol by ωB97M-V at 1 mol/L, from three waters round each.", "ωB97M-V": 128.7, "PBE0-D3(BJ)": 140.5, "r²SCAN-D4": 134.5, "LC-ωPBE-D3(BJ)": 153.3, "ωB97M-V in C-PCM": 161.9}, {"member": "F⁻ with NH₄⁺", "note": "Associative. Its zero leaves out the coming together of F⁻ and NH₄⁺ from a dilute bath, whose free energy is −6 kJ/mol by ωB97M-V at 1 mol/L, from three waters round each.", "ωB97M-V": 98.0, "PBE0-D3(BJ)": 105.3, "r²SCAN-D4": 94.2, "LC-ωPBE-D3(BJ)": 114.9, "ωB97M-V in C-PCM": 85.2}, {"member": "HF₂⁻ with NH₄⁺", "note": "Associative. Its zero leaves out the coming together of HF₂⁻ and NH₄⁺ from a dilute bath, whose free energy is +11 kJ/mol by ωB97M-V at 1 mol/L, from three waters round each. Its record lists a doubt.", "ωB97M-V": 85.8, "PBE0-D3(BJ)": 94.0, "r²SCAN-D4": 86.7, "LC-ωPBE-D3(BJ)": 107.0, "ωB97M-V in C-PCM": 93.0}, {"member": "HF with HCl", "note": "Direct. Its zero leaves out the coming together of Cl⁻, H₃O⁺ and HF from a dilute bath, whose free energy is +45 kJ/mol by ωB97M-V at 1 mol/L, from three waters round each.", "ωB97M-V": 116.1, "PBE0-D3(BJ)": 119.9, "r²SCAN-D4": 116.6, "LC-ωPBE-D3(BJ)": 130.1, "ωB97M-V in C-PCM": 137.7}, {"member": "HF with acetic acid", "note": "Associative. Its zero leaves out the coming together of C₂H₄O₂ and HF from a dilute bath, whose free energy is +5 kJ/mol by ωB97M-V at 1 mol/L, from three waters round each.", "ωB97M-V": 89.8, "PBE0-D3(BJ)": 98.9, "r²SCAN-D4": 94.5, "LC-ωPBE-D3(BJ)": 111.2, "ωB97M-V in C-PCM": 107.3}, {"member": "water, helped by HF", "note": "Direct.", "ωB97M-V": 124.2, "PBE0-D3(BJ)": 122.5, "r²SCAN-D4": 117.5, "LC-ωPBE-D3(BJ)": 135.8, "ωB97M-V in C-PCM": 136.2}, {"member": "water, helped by F⁻", "note": "Direct.", "ωB97M-V": 106.4, "PBE0-D3(BJ)": 111.8, "r²SCAN-D4": 107.6, "LC-ωPBE-D3(BJ)": 131.2, "ωB97M-V in C-PCM": 93.0}, {"member": "H₃PO₄", "note": "Direct.", "ωB97M-V": 114.2, "PBE0-D3(BJ)": 118.6, "r²SCAN-D4": 115.8, "LC-ωPBE-D3(BJ)": 130.1, "ωB97M-V in C-PCM": 119.5}, {"member": "water, helped by H₃PO₄", "note": "Direct. Its record lists a doubt.", "ωB97M-V": 133.2, "PBE0-D3(BJ)": 134.4, "r²SCAN-D4": 131.1, "LC-ωPBE-D3(BJ)": 145.2, "ωB97M-V in C-PCM": 137.5}, {"member": "HCl", "note": "Direct. Its zero leaves out the coming together of Cl⁻ and H₃O⁺ from a dilute bath, whose free energy is +22 kJ/mol by ωB97M-V at 1 mol/L, from three waters round each. Its record lists a doubt.", "ωB97M-V": 111.2, "PBE0-D3(BJ)": 118.2, "r²SCAN-D4": 118.8, "LC-ωPBE-D3(BJ)": 123.1, "ωB97M-V in C-PCM": 121.3}, {"member": "NH₃", "note": "Direct.", "ωB97M-V": 124.9, "PBE0-D3(BJ)": 122.3, "r²SCAN-D4": 122.7, "LC-ωPBE-D3(BJ)": 134.7, "ωB97M-V in C-PCM": 130.8}, {"member": "water, helped by NH₃", "note": "Direct.", "ωB97M-V": 78.0, "PBE0-D3(BJ)": 74.2, "r²SCAN-D4": 71.6, "LC-ωPBE-D3(BJ)": 80.8, "ωB97M-V in C-PCM": 78.3}, {"member": "water, helped by ethylenediamine", "note": "Associative.", "ωB97M-V": 69.5, "PBE0-D3(BJ)": 67.7, "r²SCAN-D4": 66.2, "LC-ωPBE-D3(BJ)": 73.6, "ωB97M-V in C-PCM": 68.8}, {"member": "OH⁻ with N(CH₃)₄⁺", "note": "Associative. Its zero leaves out the coming together of C₄H₁₂N⁺ and OH⁻ from a dilute bath, whose free energy is +6 kJ/mol by ωB97M-V at 1 mol/L, from three waters round each.", "ωB97M-V": 44.3, "PBE0-D3(BJ)": 48.0, "r²SCAN-D4": 47.4, "LC-ωPBE-D3(BJ)": 49.2, "ωB97M-V in C-PCM": 37.7}, {"member": "NH₂O⁻", "note": "Associative.", "ωB97M-V": 41.3, "PBE0-D3(BJ)": 51.4, "r²SCAN-D4": 41.1, "LC-ωPBE-D3(BJ)": 56.3, "ωB97M-V in C-PCM": 43.6}, {"member": "HO₂⁻, keeping its O–O bond", "note": "Associative.", "ωB97M-V": 50.1, "PBE0-D3(BJ)": 61.1, "r²SCAN-D4": 56.1, "LC-ωPBE-D3(BJ)": 76.4, "ωB97M-V in C-PCM": 42.8}, {"member": "H₂O₂, as an oxidant", "note": "Oxidation in several steps.", "ωB97M-V": 129.0, "PBE0-D3(BJ)": 115.1, "r²SCAN-D4": 90.6, "LC-ωPBE-D3(BJ)": 145.4, "CCSD(T)": 132.1, "ωB97M-V in C-PCM": 137.3}, {"member": "HO₂⁻, as an oxidant", "note": "Oxidation in several steps.", "ωB97M-V": 70.4, "PBE0-D3(BJ)": 60.3, "r²SCAN-D4": 41.1, "LC-ωPBE-D3(BJ)": 100.0, "CCSD(T)": 58.9, "ωB97M-V in C-PCM": 61.4}, {"member": "peracetic acid, as an oxidant", "note": "Oxidation in one step.", "ωB97M-V": 118.4, "PBE0-D3(BJ)": 104.9, "r²SCAN-D4": 76.8, "LC-ωPBE-D3(BJ)": 136.7, "ωB97M-V in C-PCM": 136.0}, {"member": "H₂O₂ with H₃O⁺, as an oxidant", "note": "Oxidation in one step. Its zero leaves out the coming together of H₂O₂ and H₃O⁺ from a dilute bath, whose free energy is +17 kJ/mol by ωB97M-V at 1 mol/L, from three waters round each.", "ωB97M-V": 138.3, "PBE0-D3(BJ)": 127.6, "r²SCAN-D4": 101.3, "LC-ωPBE-D3(BJ)": 158.0, "ωB97M-V in C-PCM": 145.5}, {"member": "H₂O₂ with HF, as an oxidant", "note": "Oxidation in one step. Its zero leaves out the coming together of HF and H₂O₂ from a dilute bath, whose free energy is +10 kJ/mol by ωB97M-V at 1 mol/L, from three waters round each.", "ωB97M-V": 133.3, "PBE0-D3(BJ)": 113.7, "r²SCAN-D4": 81.1, "LC-ωPBE-D3(BJ)": 153.3, "ωB97M-V in C-PCM": 140.2}, {"member": "H₂O₂ with F⁻, as an oxidant", "note": "Oxidation in several steps. Its zero leaves out the coming together of F⁻ and H₂O₂ from a dilute bath, whose free energy is −6 kJ/mol by ωB97M-V at 1 mol/L, from three waters round each.", "ωB97M-V": 124.3, "PBE0-D3(BJ)": 108.8, "r²SCAN-D4": 82.5, "LC-ωPBE-D3(BJ)": 149.0, "ωB97M-V in C-PCM": 107.1}, {"member": "H₂O₂ with NH₃, as an oxidant", "note": "Oxidation in several steps. Its zero leaves out the coming together of NH₃ and H₂O₂ from a dilute bath, whose free energy is +3 kJ/mol by ωB97M-V at 1 mol/L, from three waters round each.", "ωB97M-V": 90.7, "PBE0-D3(BJ)": 81.2, "r²SCAN-D4": 55.4, "LC-ωPBE-D3(BJ)": 114.0, "ωB97M-V in C-PCM": 97.9}, {"member": "H₂O₂ with HCl, as an oxidant", "note": "Oxidation in one step. Its zero leaves out the coming together of Cl⁻, H₃O⁺ and H₂O₂ from a dilute bath, whose free energy is +42 kJ/mol by ωB97M-V at 1 mol/L, from three waters round each.", "ωB97M-V": 139.5, "PBE0-D3(BJ)": 121.9, "r²SCAN-D4": 86.1, "LC-ωPBE-D3(BJ)": 162.2, "ωB97M-V in C-PCM": 140.0}, {"member": "peracetic acid with HF, as an oxidant", "note": "Oxidation in one step. Its zero leaves out the coming together of C₂H₄O₃ and HF from a dilute bath, whose free energy is +7 kJ/mol by ωB97M-V at 1 mol/L, from three waters round each.", "ωB97M-V": 118.7, "PBE0-D3(BJ)": 106.4, "r²SCAN-D4": 81.5, "LC-ωPBE-D3(BJ)": 136.2, "ωB97M-V in C-PCM": 129.3}, {"member": "H₂SO₅, as an oxidant", "note": "Oxidation in one step. Its zero leaves out the coming together of HSO₅⁻ and H₃O⁺ from a dilute bath, whose free energy is +20 kJ/mol by ωB97M-V at 1 mol/L, from three waters round each.", "ωB97M-V": 136.8, "PBE0-D3(BJ)": 114.3, "r²SCAN-D4": 82.9, "LC-ωPBE-D3(BJ)": 154.2, "ωB97M-V in C-PCM": 149.3}, {"member": "HOCl, as an oxidant", "note": "Oxidation in one step.", "ωB97M-V": 105.9, "PBE0-D3(BJ)": 89.1, "r²SCAN-D4": 68.0, "LC-ωPBE-D3(BJ)": 122.9, "ωB97M-V in C-PCM": 121.2}, {"member": "ClO⁻, as an oxidant", "note": "Oxidation in several steps.", "ωB97M-V": 60.3, "PBE0-D3(BJ)": 51.1, "LC-ωPBE-D3(BJ)": 85.2, "ωB97M-V in C-PCM": 55.0}, {"member": "Cl₂, as an oxidant", "note": "Oxidation in one step.", "ωB97M-V": 106.9, "PBE0-D3(BJ)": 77.9, "r²SCAN-D4": 68.4, "LC-ωPBE-D3(BJ)": 120.6, "ωB97M-V in C-PCM": 131.5}, {"member": "Br₂, as an oxidant", "note": "Oxidation in one step.", "ωB97M-V": 105.7, "PBE0-D3(BJ)": 72.7, "r²SCAN-D4": 65.2, "LC-ωPBE-D3(BJ)": 116.9, "ωB97M-V in C-PCM": 123.2}]}, {"quantity": "the path's highest free energy above the separate reactants at 25 °C, in kJ/mol", "methods_and_checks": ["Each cluster is a free molecule, whose name gives the bond that breaks after a dash, or as atoms 1 and 2 of its SMILES, and one step's rate isn't a film's etch rate. The functionals' values are def2-TZVPD single points by PySCF 2.15.1, in SMD water unless another continuum is named, on B3LYP-D4's structures, which a learned potential proposed, and with B3LYP-D4's vibrations. Any CCSD(T) is Psi4 1.11's DLPNO, with MP2's correction to the basis limit and ωB97M-V's solvation. The separate reactants are the cluster alone, and the etchant with its waters, each at 1 mol/L but for water, which is pure. Every method's barrier is along the path whose top is the lowest found by ωB97M-V, though it may start from a minimum beside that path, and every method's highest free energy is on that same path, which needn't be the lowest by the other methods. These calculations missed their check against measurements. ωB97M-V's barriers are 13 kJ/mol (17%) off on average for molecules in water, and order 49 of 53 clearly different pairs rightly, but its differences are about as far off as the measured ones are large. Against films' etch rates it's 27 kJ/mol (30%) off for Si, Ge and their compounds, and 44 (54%) too low for metals' oxides. It orders only 24 of 35 clear pairs of films rightly, and wrongly makes nitride faster than silica in dilute HF, and Ge slower than Si in H₂O₂.", {"for": ["OH⁻", "H₃O⁺ (hydrolysis)", "water, helped by HF", "water, helped by F⁻", "water, helped by H₃PO₄", "water, helped by NH₃", "water, helped by ethylenediamine", "OH⁻ with N(CH₃)₄⁺"], "about": "Water's own path also runs in such a bath, so a barrier above water's doesn't mean that this etchant slows the step."}, {"for": ["H₃O⁺ (hydrolysis)"], "about": "H₃O⁺ has to stay beside the bond, and one of its own few waters attacks, so its barrier is probably higher than in a bath. "}, {"for": ["two HF", "HF with H₃O⁺", "F⁻ with NH₄⁺", "HF₂⁻ with NH₄⁺", "HF with HCl", "HF with acetic acid", "HCl", "OH⁻ with N(CH₃)₄⁺", "H₂O₂ with H₃O⁺, as an oxidant", "H₂O₂ with HF, as an oxidant", "H₂O₂ with F⁻, as an oxidant", "H₂O₂ with NH₃, as an oxidant", "H₂O₂ with HCl, as an oxidant", "peracetic acid with HF, as an oxidant", "H₂SO₅, as an oxidant"], "about": "The etchant's parts start together, and the cost of bringing them together from a dilute bath is left out."}, {"for": ["H₂O₂, as an oxidant", "HO₂⁻, as an oxidant", "peracetic acid, as an oxidant", "H₂O₂ with H₃O⁺, as an oxidant", "H₂O₂ with HF, as an oxidant", "H₂O₂ with F⁻, as an oxidant", "H₂O₂ with NH₃, as an oxidant", "H₂O₂ with HCl, as an oxidant", "peracetic acid with HF, as an oxidant", "H₂SO₅, as an oxidant"], "about": "In our oxidations by peroxides, ωB97M-V is on average 14 kJ/mol (about 12% of the barrier) above CCSD(T) at 100 highest saddles whose O–O is over 1.7 Å, by up to 49, but on average level with it at 292 shorter ones. So a barrier with a long O–O is probably too high, and its choice between two mechanisms with unlike O–O lengths is unreliable."}, {"for": ["H₂O₂, as an oxidant", "HO₂⁻, as an oxidant", "peracetic acid, as an oxidant", "H₂O₂ with H₃O⁺, as an oxidant", "H₂O₂ with HF, as an oxidant", "H₂O₂ with F⁻, as an oxidant", "H₂O₂ with NH₃, as an oxidant", "H₂O₂ with HCl, as an oxidant", "peracetic acid with HF, as an oxidant", "H₂SO₅, as an oxidant", "HOCl, as an oxidant", "ClO⁻, as an oxidant", "Cl₂, as an oxidant", "Br₂, as an oxidant"], "about": "The products' complex is the lowest oxidised form that was found, which may lie further steps beyond the last saddle."}, {"for": ["HOCl, as an oxidant", "ClO⁻, as an oxidant"], "about": "The search sought only the transfer of the oxidant's O, and not of its Cl, which may be much faster."}], "members": [{"member": "water", "ωB97M-V": 115.2, "PBE0-D3(BJ)": 113.0, "r²SCAN-D4": 108.4, "LC-ωPBE-D3(BJ)": 126.6, "CCSD(T)": 131.0, "ωB97M-V in C-PCM": 130.0}, {"member": "OH⁻", "ωB97M-V": 51.8, "PBE0-D3(BJ)": 55.9, "r²SCAN-D4": 51.5, "LC-ωPBE-D3(BJ)": 58.8, "CCSD(T)": 58.9, "ωB97M-V in C-PCM": 44.1}, {"member": "H₃O⁺ (hydrolysis)", "PBE0-D3(BJ)": 163.1, "r²SCAN-D4": 157.6, "LC-ωPBE-D3(BJ)": 177.4, "ωB97M-V in C-PCM": 187.7}, {"member": "HF", "ωB97M-V": 91.3, "PBE0-D3(BJ)": 94.5, "r²SCAN-D4": 90.7, "LC-ωPBE-D3(BJ)": 104.0, "CCSD(T)": 104.1, "ωB97M-V in C-PCM": 108.5}, {"member": "F⁻", "ωB97M-V": 77.5, "PBE0-D3(BJ)": 87.0, "r²SCAN-D4": 78.8, "LC-ωPBE-D3(BJ)": 101.3, "CCSD(T)": 89.4, "ωB97M-V in C-PCM": 69.3}, {"member": "HF₂⁻", "ωB97M-V": 85.2, "PBE0-D3(BJ)": 94.1, "r²SCAN-D4": 85.0, "LC-ωPBE-D3(BJ)": 111.0, "CCSD(T)": 102.3, "ωB97M-V in C-PCM": 84.2}, {"member": "two HF", "ωB97M-V": 106.5, "PBE0-D3(BJ)": 115.2, "r²SCAN-D4": 106.8, "LC-ωPBE-D3(BJ)": 123.8, "ωB97M-V in C-PCM": 121.9}, {"member": "H₂F₃⁻", "ωB97M-V": 89.0, "PBE0-D3(BJ)": 97.9, "r²SCAN-D4": 87.9, "LC-ωPBE-D3(BJ)": 112.2, "ωB97M-V in C-PCM": 93.2}, {"member": "HF with H₃O⁺", "ωB97M-V": 128.7, "PBE0-D3(BJ)": 140.5, "r²SCAN-D4": 134.5, "LC-ωPBE-D3(BJ)": 153.3, "ωB97M-V in C-PCM": 161.9}, {"member": "F⁻ with NH₄⁺", "ωB97M-V": 98.0, "PBE0-D3(BJ)": 105.3, "r²SCAN-D4": 94.2, "LC-ωPBE-D3(BJ)": 114.9, "ωB97M-V in C-PCM": 85.2}, {"member": "HF₂⁻ with NH₄⁺", "ωB97M-V": 85.8, "PBE0-D3(BJ)": 94.0, "r²SCAN-D4": 86.7, "LC-ωPBE-D3(BJ)": 107.0, "ωB97M-V in C-PCM": 93.0}, {"member": "HF with HCl", "ωB97M-V": 116.1, "PBE0-D3(BJ)": 119.9, "r²SCAN-D4": 116.6, "LC-ωPBE-D3(BJ)": 130.1, "ωB97M-V in C-PCM": 137.7}, {"member": "HF with acetic acid", "ωB97M-V": 89.8, "PBE0-D3(BJ)": 98.9, "r²SCAN-D4": 94.5, "LC-ωPBE-D3(BJ)": 111.2, "ωB97M-V in C-PCM": 107.3}, {"member": "water, helped by HF", "ωB97M-V": 124.2, "PBE0-D3(BJ)": 122.5, "r²SCAN-D4": 117.5, "LC-ωPBE-D3(BJ)": 135.8, "ωB97M-V in C-PCM": 136.2}, {"member": "water, helped by F⁻", "ωB97M-V": 106.4, "PBE0-D3(BJ)": 111.8, "r²SCAN-D4": 107.6, "LC-ωPBE-D3(BJ)": 131.2, "ωB97M-V in C-PCM": 93.0}, {"member": "H₃PO₄", "ωB97M-V": 114.2, "PBE0-D3(BJ)": 118.6, "r²SCAN-D4": 115.8, "LC-ωPBE-D3(BJ)": 130.1, "ωB97M-V in C-PCM": 119.5}, {"member": "water, helped by H₃PO₄", "ωB97M-V": 133.2, "PBE0-D3(BJ)": 134.4, "r²SCAN-D4": 131.1, "LC-ωPBE-D3(BJ)": 145.2, "ωB97M-V in C-PCM": 137.5}, {"member": "HCl", "ωB97M-V": 111.2, "PBE0-D3(BJ)": 118.2, "r²SCAN-D4": 118.8, "LC-ωPBE-D3(BJ)": 123.1, "ωB97M-V in C-PCM": 121.3}, {"member": "NH₃", "ωB97M-V": 124.9, "PBE0-D3(BJ)": 122.3, "r²SCAN-D4": 122.7, "LC-ωPBE-D3(BJ)": 134.7, "ωB97M-V in C-PCM": 130.8}, {"member": "water, helped by NH₃", "ωB97M-V": 78.0, "PBE0-D3(BJ)": 74.2, "r²SCAN-D4": 71.6, "LC-ωPBE-D3(BJ)": 80.8, "ωB97M-V in C-PCM": 78.3}, {"member": "water, helped by ethylenediamine", "ωB97M-V": 69.5, "PBE0-D3(BJ)": 67.7, "r²SCAN-D4": 66.2, "LC-ωPBE-D3(BJ)": 73.6, "ωB97M-V in C-PCM": 68.8}, {"member": "OH⁻ with N(CH₃)₄⁺", "ωB97M-V": 44.3, "PBE0-D3(BJ)": 48.0, "r²SCAN-D4": 47.4, "LC-ωPBE-D3(BJ)": 49.2, "ωB97M-V in C-PCM": 37.7}, {"member": "NH₂O⁻", "ωB97M-V": 41.3, "PBE0-D3(BJ)": 51.4, "r²SCAN-D4": 41.1, "LC-ωPBE-D3(BJ)": 56.3, "ωB97M-V in C-PCM": 43.6}, {"member": "HO₂⁻, keeping its O–O bond", "ωB97M-V": 50.1, "PBE0-D3(BJ)": 61.1, "r²SCAN-D4": 56.1, "LC-ωPBE-D3(BJ)": 76.4, "ωB97M-V in C-PCM": 42.8}, {"member": "H₂O₂, as an oxidant", "ωB97M-V": 129.0, "PBE0-D3(BJ)": 115.1, "r²SCAN-D4": 90.6, "LC-ωPBE-D3(BJ)": 145.4, "CCSD(T)": 132.1, "ωB97M-V in C-PCM": 137.3}, {"member": "HO₂⁻, as an oxidant", "ωB97M-V": 70.4, "PBE0-D3(BJ)": 60.3, "r²SCAN-D4": 41.1, "LC-ωPBE-D3(BJ)": 100.0, "CCSD(T)": 58.9, "ωB97M-V in C-PCM": 61.4}, {"member": "peracetic acid, as an oxidant", "ωB97M-V": 118.4, "PBE0-D3(BJ)": 104.9, "r²SCAN-D4": 76.8, "LC-ωPBE-D3(BJ)": 136.7, "ωB97M-V in C-PCM": 136.0}, {"member": "H₂O₂ with H₃O⁺, as an oxidant", "ωB97M-V": 138.3, "PBE0-D3(BJ)": 127.6, "r²SCAN-D4": 101.3, "LC-ωPBE-D3(BJ)": 158.0, "ωB97M-V in C-PCM": 145.5}, {"member": "H₂O₂ with HF, as an oxidant", "ωB97M-V": 133.3, "PBE0-D3(BJ)": 113.7, "r²SCAN-D4": 81.1, "LC-ωPBE-D3(BJ)": 153.3, "ωB97M-V in C-PCM": 140.2}, {"member": "H₂O₂ with F⁻, as an oxidant", "ωB97M-V": 124.3, "PBE0-D3(BJ)": 108.8, "r²SCAN-D4": 82.5, "LC-ωPBE-D3(BJ)": 149.0, "ωB97M-V in C-PCM": 107.1}, {"member": "H₂O₂ with NH₃, as an oxidant", "ωB97M-V": 90.7, "PBE0-D3(BJ)": 81.2, "r²SCAN-D4": 55.4, "LC-ωPBE-D3(BJ)": 114.0, "ωB97M-V in C-PCM": 97.9}, {"member": "H₂O₂ with HCl, as an oxidant", "ωB97M-V": 139.5, "PBE0-D3(BJ)": 121.9, "r²SCAN-D4": 86.1, "LC-ωPBE-D3(BJ)": 162.2, "ωB97M-V in C-PCM": 140.0}, {"member": "peracetic acid with HF, as an oxidant", "ωB97M-V": 118.7, "PBE0-D3(BJ)": 106.4, "r²SCAN-D4": 81.5, "LC-ωPBE-D3(BJ)": 136.2, "ωB97M-V in C-PCM": 129.3}, {"member": "H₂SO₅, as an oxidant", "ωB97M-V": 136.8, "PBE0-D3(BJ)": 114.3, "r²SCAN-D4": 82.9, "LC-ωPBE-D3(BJ)": 154.2, "ωB97M-V in C-PCM": 149.3}, {"member": "HOCl, as an oxidant", "ωB97M-V": 105.9, "PBE0-D3(BJ)": 89.1, "r²SCAN-D4": 68.0, "LC-ωPBE-D3(BJ)": 122.9, "ωB97M-V in C-PCM": 121.2}, {"member": "ClO⁻, as an oxidant", "ωB97M-V": 60.3, "PBE0-D3(BJ)": 51.1, "LC-ωPBE-D3(BJ)": 85.2, "ωB97M-V in C-PCM": 55.0}, {"member": "Cl₂, as an oxidant", "ωB97M-V": 106.9, "PBE0-D3(BJ)": 77.9, "r²SCAN-D4": 68.4, "LC-ωPBE-D3(BJ)": 120.6, "ωB97M-V in C-PCM": 131.5}, {"member": "Br₂, as an oxidant", "ωB97M-V": 105.7, "PBE0-D3(BJ)": 72.7, "r²SCAN-D4": 65.2, "LC-ωPBE-D3(BJ)": 116.9, "ωB97M-V in C-PCM": 123.2}]}, {"quantity": "the free energy of the whole reaction with the neutral reagent, between separate molecules with no explicit water at 25 °C, in kJ/mol", "methods_and_checks": ["Each cluster is a free molecule, whose name gives the bond that breaks after a dash, or as atoms 1 and 2 of its SMILES, and one step's rate isn't a film's etch rate. The functionals' values are def2-TZVPD single points by PySCF 2.15.1, in SMD water unless another continuum is named, on B3LYP-D4's structures, which a learned potential proposed, and with B3LYP-D4's vibrations. Any CCSD(T) is Psi4 1.11's DLPNO, with MP2's correction to the basis limit and ωB97M-V's solvation. The separate reactants are the cluster alone, and the etchant with its waters, each at 1 mol/L but for water, which is pure.", "Against eight measured equilibria, ωB97M-V's net reactions are 28 kJ/mol (109%) too favourable for the four in which HF replaces a borate's OH, and 6 (47%) off on average for the rest.", {"for": ["HF"], "about": "Against the NBS tables (Wagman et al., J. Phys. Chem. Ref. Data 11, Suppl. 2, 1982), ωB97M-V in SMD hydrates a lone HF 14 kJ/mol (43%) too weakly, and a water 4 kJ/mol (16%) too strongly, which by itself makes the side with HF too high."}], "members": [{"member": "water", "ωB97M-V": -59.7, "PBE0-D3(BJ)": -43.1, "r²SCAN-D4": -55.2, "LC-ωPBE-D3(BJ)": -50.8, "CCSD(T)": -54.7, "ωB97M-V in C-PCM": -63.8}, {"member": "HF", "ωB97M-V": -91.7, "PBE0-D3(BJ)": -72.5, "r²SCAN-D4": -87.4, "LC-ωPBE-D3(BJ)": -81.4, "CCSD(T)": -86.2, "ωB97M-V in C-PCM": -91.9}, {"member": "H₃PO₄", "ωB97M-V": -55.8, "PBE0-D3(BJ)": -39.0, "r²SCAN-D4": -48.4, "LC-ωPBE-D3(BJ)": -50.1, "CCSD(T)": -52.4, "ωB97M-V in C-PCM": -57.3}, {"member": "HCl", "ωB97M-V": -70.3, "PBE0-D3(BJ)": -58.9, "r²SCAN-D4": -64.9, "LC-ωPBE-D3(BJ)": -62.7, "CCSD(T)": -66.2, "ωB97M-V in C-PCM": -66.9}, {"member": "NH₃", "ωB97M-V": -20.3, "PBE0-D3(BJ)": -7.1, "r²SCAN-D4": -14.9, "LC-ωPBE-D3(BJ)": -14.1, "CCSD(T)": -15.9, "ωB97M-V in C-PCM": -20.1}, {"member": "H₂O₂, as an oxidant", "ωB97M-V": -418.2, "PBE0-D3(BJ)": -396.6, "r²SCAN-D4": -407.6, "LC-ωPBE-D3(BJ)": -411.7, "CCSD(T)": -424.5, "ωB97M-V in C-PCM": -415.4}, {"member": "peracetic acid, as an oxidant", "ωB97M-V": -421.6, "PBE0-D3(BJ)": -397.6, "r²SCAN-D4": -401.4, "LC-ωPBE-D3(BJ)": -416.1, "CCSD(T)": -425.1, "ωB97M-V in C-PCM": -416.8}, {"member": "H₂SO₅, as an oxidant", "ωB97M-V": -440.4, "PBE0-D3(BJ)": -418.7, "r²SCAN-D4": -422.1, "LC-ωPBE-D3(BJ)": -437.5, "CCSD(T)": -444.3, "ωB97M-V in C-PCM": -436.6}, {"member": "HOCl, as an oxidant", "ωB97M-V": -333.4, "PBE0-D3(BJ)": -313.2, "r²SCAN-D4": -325.9, "LC-ωPBE-D3(BJ)": -331.0, "CCSD(T)": -333.9, "ωB97M-V in C-PCM": -333.4}, {"member": "Cl₂, as an oxidant", "ωB97M-V": -329.1, "PBE0-D3(BJ)": -316.6, "r²SCAN-D4": -323.9, "LC-ωPBE-D3(BJ)": -327.3, "CCSD(T)": -324.4, "ωB97M-V in C-PCM": -320.5}, {"member": "Br₂, as an oxidant", "ωB97M-V": -256.7, "PBE0-D3(BJ)": -246.1, "r²SCAN-D4": -250.3, "LC-ωPBE-D3(BJ)": -255.4, "CCSD(T)": -249.6, "ωB97M-V in C-PCM": -247.9}], "agreement": {"margin": 4.0, "all methods": {"on_each_member's_sign": {"agree": 11, "disagree": 0}, "on_each_pair's_order": {"agree": 51, "disagree": 1, "too_close_to_tell": 3}}, "PBE0-D3(BJ) against ωB97M-V": {"on_each_member's_sign": {"agree": 11, "disagree": 0}, "on_each_pair's_order": {"agree": 52, "disagree": 0, "too_close_to_tell": 3}, "mean_difference": 17.1, "mean_absolute_difference_as_percent_of_the_mean_size": 7.5, "mean_absolute_difference_in_changes_between_members_as_percent_of_their_mean_size": 2.8}, "r²SCAN-D4 against ωB97M-V": {"on_each_member's_sign": {"agree": 11, "disagree": 0}, "on_each_pair's_order": {"agree": 52, "disagree": 0, "too_close_to_tell": 3}, "mean_difference": 8.65, "mean_absolute_difference_as_percent_of_the_mean_size": 3.8, "mean_absolute_difference_in_changes_between_members_as_percent_of_their_mean_size": 2.9}, "LC-ωPBE-D3(BJ) against ωB97M-V": {"on_each_member's_sign": {"agree": 11, "disagree": 0}, "on_each_pair's_order": {"agree": 52, "disagree": 0, "too_close_to_tell": 3}, "mean_difference": 5.37, "mean_absolute_difference_as_percent_of_the_mean_size": 2.4, "mean_absolute_difference_in_changes_between_members_as_percent_of_their_mean_size": 1.8}, "CCSD(T) against ωB97M-V": {"on_each_member's_sign": {"agree": 11, "disagree": 0}, "on_each_pair's_order": {"agree": 53, "disagree": 0, "too_close_to_tell": 2}, "mean_difference": 1.82, "mean_absolute_difference_as_percent_of_the_mean_size": 1.9, "mean_absolute_difference_in_changes_between_members_as_percent_of_their_mean_size": 2.6}, "ωB97M-V in C-PCM against ωB97M-V": {"on_each_member's_sign": {"agree": 11, "disagree": 0}, "on_each_pair's_order": {"agree": 52, "disagree": 0, "too_close_to_tell": 3}, "mean_difference": 2.42, "mean_absolute_difference_as_percent_of_the_mean_size": 1.5, "mean_absolute_difference_in_changes_between_members_as_percent_of_their_mean_size": 2.4}}}]}